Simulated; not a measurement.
{"formula": "Ru", "space_group": "P6_3/mmc", "property": "relaxed structure and ground state", "method": {"name": "B3LYP", "program": "dft", "in_general": "The crystal is relaxed with density functional theory in a plane-wave PAW code, using B3LYP, a hybrid functional that was fitted to molecules, with a fifth of exact exchange, with spin. DFT starts from a learned potential's guess (PET-MAD or PET-OMat) where that lies near the starting structure, and from the starting structure too where the guess goes far. A few collinear magnetic orders are tried wherever a moment survives, and the relaxation keeps the starting symmetry unless such an order lowers it. All this is at 0 K, for perfectly ordered crystals, without zero-point energy, spin–orbit coupling, a Hubbard U or long-range dispersion forces. Here r²SCAN relaxes each crystal first and searches its magnetic orders. B3LYP then relaxes it again on a coarser k-mesh, and its energy is corrected to the usual mesh by the change that r²SCAN shows between the two. In HSE06, where we tested it, that leaves an error of about 2 meV per atom in an insulator, and up to 20 in a metal. Where both functionals give a crystal no moments and a gap of over 0.15 eV, and r²SCAN shows that the coarser mesh displaces its structure, that is corrected in the same way."}, "notes": ["B3LYP began from r²SCAN's result, and ran on a coarser k-mesh. Its energy is corrected to the usual mesh by the change that r²SCAN shows between the two, which in a metal leaves it uncertain by 5 to 20 meV per atom."], "values": {"volume_Å3_per_atom": 13.8, "density_g_per_cm3": 12.17, "formation_energy_eV_per_atom": 0.0, "band_gap_eV": 0.0, "magnetic_order": "none"}, "structure": {"cell": {"a": 2.728, "c": 4.282}, "sites": [["Ru", "2c", "1/3", "2/3", 0.25]], "relaxed_in": "B3LYP", "starting_structure": "a measured one from the Crystallography Open Database", "before_relaxation": {"space_group": "P6_3/mmc", "cell": {"a": 2.706, "c": 4.282}, "sites": [["Ru", "2c", "1/3", "2/3", 0.25]]}}, "measured": ["Measured at an unlisted temperature: a = 2.706 Å and c = 4.282 Å (Zapiski Vserossijskogo Mineralogicheskogo Obshchestva 127, 41, 1998; COD 9017842). The relaxed volume is 1.6% larger."], "notes_on_the_results": {"notes": ["Relaxed Ru: space group P6_3/mmc, 2 atoms in the primitive cell, 13.80 Å³ per atom, 12.17 g/cm³", "Neighbours: Ru has 12 Ru (6 at 2.66 and 6 at 2.73 Å) [anticuboctahedron].", "Formation energy: 0.000 eV per atom, from hcp Ru (space group P6_3/mmc).", "Magnetism: no moments. No lower state with moments came from a search in r²SCAN, or from a start with high spins in B3LYP.", "r²SCAN had relaxed the crystal to 13.49 Å³ per atom.", "Band gap (B3LYP): none, so it is a metal."]}, "run_times": {"this_calculation": ["r²SCAN single point, 5 runs (2 atoms): from 4 s (486 k-points, spin-polarised) to 7 s (9,216 k-points) on 4 vCPUs (Intel Xeon), summing to 27 s.", "r²SCAN relaxation, 2 runs (2 atoms): 10 s (3,888 k-points, 5 steps) and 12 s (9,216 k-points, 4 steps) on 4 vCPUs (Intel Xeon).", "B3LYP single point, 3 runs (2 atoms, 2,025 k-points): from 57 s to 2.2 min (spin-polarised) on 16 vCPUs (Intel Xeon), summing to 4.9 min.", "B3LYP relaxation (2 atoms, 2,025 k-points, 5 steps): 2.0 min on 16 vCPUs (AMD EPYC).", "Together these used 1.9 vCPU-hours."]}}